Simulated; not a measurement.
{"formula": "AgCu2O2(SO4)2", "space_group": "C2/m", "property": "surface energy and work function", "of": {"face": "(1 0 -1)", "termination": "half a plane of Ag, with O at 0.10 Å beneath it as cut"}, "method": {"name": "r²SCAN on a slab", "program": "dft", "known_error": "In our r²SCAN tests on four faces of Fe and Ni, work functions were 0.25 to 1.0 eV too low, and Fe's mean surface energy matched measurement; other magnets' are untested."}, "notes": ["The slab was started in the crystal's magnetic order, and no other was tried at the face.", "The surface stress is rough: in our test on one face of a metal, it went from 0.8 to 1.9 N/m with the mesh and the thickness.", "The moments are sizes, for each element's outermost atoms, however deep those lie. Each is within a sphere whose radius is about 0.4 of its atom's shortest bond, so a change in that bond at the face changes the value by that alone.", "The cut leaves half of one plane on each side, and a face that ends in a whole plane can have very different values.", "The cut breaks 8.0 Ag–O (2.55 to 2.78 Å) and 8.0 Cu–O (2.40 Å) bonds per nm², for the two new faces together.", "The slab is bare and stoichiometric. A learned potential (PET-OMat) chose its cut and starting positions, from which r²SCAN relaxed it, with its middle held. A reconstruction may have been missed, and no other thickness was tried.", "The remaining notes are on the crystal's structure and ground state.", "r²SCAN binds monovalent Cu in oxides too weakly against divalent Cu and the metal, by about 0.1 eV for each Cu atom in our test against measurement. So it makes Cu₂O unstable against CuO and Cu, though the real one is stable.", "Without a U, r²SCAN can turn an insulating oxide or halide with moments into a metal.", "r²SCAN can give a metal moments that are too large, or that the real one lacks, and can choose the wrong order."], "caution": "Some of these results are doubtful; see the notes after them.", "structure": {"cell": {"a": 8.705, "b": 5.9, "c": 7.951, "beta": 119.39}, "sites": [["Ag", "2a", 0, 0, 0], ["Cu", "4f", 0.25, 0.25, 0.5], ["S", "4i", 0.4255, 0, 0.208], ["O", "4i", 0.1628, 0, 0.545], ["O", "4i", 0.306, 0, 0.0026], ["O", "4i", 0.3355, 0, 0.3222], ["O", "8j", 0.0421, 0.2905, 0.2568]], "relaxed_in": "r²SCAN", "starting_structure": "a calculated one from the Materials Project", "slab": {"atoms": 90, "thickness_A": 10.7, "surface_cell": {"a": 8.43, "b": 11.8, "gamma": 90.0}}}, "values": {"surface_energy_J_per_m2": 0.15, "work_function_eV": 7.97, "tensile_surface_stress_averaged_over_directions_N_per_m": -0.8, "outer_atoms_move_out_from_slab_middle_A": {"Ag": -2.28}, "moment_within_spheres_of_topmost_atoms_μB": {"O": 0.0}, "their_moment_within_spheres_in_the_crystal_μB": {"O": 0.0}}, "ground_state": {"method": "r²SCAN", "program": "dft", "energy_above_hull_meV_per_atom": 147, "magnetic_order": "ferromagnetic", "kind_of_order_is_decided_in_this_method": false}, "notes_on_the_results": {"notes": ["Relaxing moves Ag atoms by up to 2.3 Å, so the values are of a face that has rearranged, and may no longer end as it was cut.", "The surface energy is so low that long-range dispersion forces, which r²SCAN lacks, may add much to it.", "The atoms of so soft a crystal can stay where the learned potential left them, with forces under the limit, so the outer atoms' moves are unsure.", "The remaining notes are on the crystal's structure and ground state.", "The magnetic order is undecided, since the lowest states are too close to rank with confidence."]}, "run_times": {"this_property": ["The learned potential PET-OMat, first guess at the structure, which DFT may not use (15 atoms): 19 s on 4 vCPUs (Intel Xeon).", "The learned potential PET-OMat, screening and relaxations of candidate slabs, 3 runs (at most 96 atoms): from 2.2 min (1 face) to 11 min (12 faces) on 16 vCPUs, summing to 18 min.", "r²SCAN relaxation in a fixed cell, with its SCF unconverged (60 atoms, 25 k-points, spin-polarised, cell with vacuum, 5 steps): 56 min on 16 vCPUs (AMD EPYC).", "r²SCAN relaxation in a fixed cell, unfinished (60 atoms, 25 k-points, spin-polarised, cell with vacuum): 5.0 h on 32 vCPUs (Intel Xeon).", "r²SCAN relaxation in a fixed cell, 2 runs (spin-polarised, cell with vacuum): 2.8 min (60 atoms, 35 k-points, 10 steps) and 9.3 min (90 atoms, 20 k-points, 9 steps) on 16 vCPUs.", "r²SCAN single point, 4 runs (spin-polarised): from 81 s (30 atoms, 700 k-points) to 12 min (90 atoms, 35 k-points, cell with vacuum) on 16 vCPUs, summing to 21 min.", "r²SCAN single point with band energies (60 atoms, 70 k-points, bands at 22 k-points, spin-polarised, cell with vacuum): 4.9 min on 16 vCPUs (Intel Xeon).", "Together these used 190 vCPU-hours.", "These runs were for 3 cuts of its faces together."]}}